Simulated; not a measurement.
{"formula": "Co2PdRhO6", "space_group": "R3", "property": "band gap", "method": {"name": "HSE06, without phonons or spin–orbit coupling", "program": "dft", "known_error": "In our tests on 44 magnetic insulators of 3d metals, HSE06 missed the measured gap, mostly an edge of absorption, by 0.7 eV on average, and was usually too wide."}, "notes": ["The least direct gap is taken within one spin.", "HSE06's band edges were sought on its k-mesh, at points where the ground state's bands lie at or near their edges, and where its own levels pointed to a narrower gap. So a place that symmetry doesn't fix is usually taken from those bands, and is only rough.", "Coordinates of k are in the reciprocal axes of the conventional cell.", "The remaining notes are on the crystal's structure and ground state.", "r²SCAN+U can choose the wrong magnetic order, or give one to a crystal that really has none."], "structure": {"cell": {"a": 5.053, "c": 13.584}, "sites": [["Co", "3a", 0, 0, 0], ["Co", "3a", 0, 0, 0.4866], ["Pd", "3a", 0, 0, 0.1952], ["Rh", "3a", 0, 0, 0.6893], ["O", "9b", 0.0001, 0.706, 0.0893], ["O", "9b", 0.0128, 0.3653, 0.2632]], "relaxed_in": "r²SCAN+U (U = 2.3 eV on Co)", "starting_structure": "a calculated one from the Alexandria database"}, "values": {"band_gap_eV": 1.79, "gap_type": "between opposite spins", "valence_top_at": "near k = (0.21, −0.12, 1.06)", "conduction_bottom_at": "near k = (0.2, 0.38, 0.85)", "least_direct_gap_eV": 1.92, "least_direct_gap_at": "near k = (0.67, −0.43, 0.65)", "sizes_of_the_largest_moments_within_atomic_spheres_μB": {"Co": 2.57}}, "ground_state": {"method": "r²SCAN+U", "program": "dft", "energy_above_hull_meV_per_atom": 76, "band_gap_eV": 0.84, "magnetic_order": "ferromagnetic"}, "notes_on_the_results": {"notes": ["The valence top is in the majority spin, and the conduction bottom in the other."]}, "run_times": {"this_property": ["HSE06 single point with band energies (10 atoms, 4×4×4 k-mesh, bands at 7 k-points, spin-polarised): 65 s on 16 vCPUs (Intel Xeon)."]}}